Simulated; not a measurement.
{"formula": "Cu3VTe4", "space_group": "P-43m", "property": "Seebeck coefficient against doping and temperature", "of": {"carriers": "holes"}, "method": {"name": "Boltzmann equation at a constant relaxation time, on HSE06's bands with spin–orbit coupling", "program": "The DFT code and BoltzTraP2 26.3.1", "known_error": "In our tests on 16 doped crystals with gaps under 1 eV in r²SCAN, it missed 66 measured coefficients by 20 μV/K in the median, and nine in ten by under 70. Our tests had bands that were fitted to HSE06's levels at fewer k-points."}, "notes": ["Each mass is that of one parabolic band with as many holes and the same conductivity or Seebeck coefficient. Those are of the holes alone, and count the undoped crystal's own among them.", "While one sign of carrier conducts, the coefficient depends on how the relaxation time changes with energy, and not on its length. The second set of values has scattering in proportion to the density of states, which in doped crystals missed measurements by more, nearly always falling short, and sometimes had the wrong sign.", "Doping only moves the Fermi level in the static crystal's bands, which is crude at 10²¹ per cm³. Phonon drag and polarons are left out, and whether the crystal can be so doped or so heated isn't calculated.", "The remaining notes are on the crystal's structure and ground state.", "r²SCAN+rVV10 puts Cu's and Ag's filled d levels too high, so such a compound's gap is typically 0.6 to 1.1 eV too narrow, and can close."], "caution": "Some of these results are doubtful; see the notes after them.", "values": {"net_doping_per_cm3": [1e+18, 1e+19, 1e+20, 1e+21], "seebeck_coefficient_microvolt_per_K": {"300 K": [449, 255, 99, 39], "600 K": [551, 355, 177, 70], "900 K": [539, 421, 235, 95]}, "seebeck_coefficient_with_scattering_by_density_of_states_microvolt_per_K": {"300 K": [398, 204, 53, 3], "600 K": [483, 287, 109, 13], "900 K": [514, 341, 154, 26]}, "conductivity_over_relaxation_time_1e18_per_ohm_m_s": {"300 K": [0.062, 0.62, 5.7, 41], "600 K": [0.057, 0.56, 5.3, 40], "900 K": [0.064, 0.5, 4.8, 37]}, "undoped_seebeck_coefficient_microvolt_per_K": {"600 K": 458, "900 K": 369}, "undoped_seebeck_coefficient_with_scattering_by_density_of_states_microvolt_per_K": {"600 K": 797, "900 K": 547}, "undoped_conductivity_over_relaxation_time_1e18_per_ohm_m_s": {"600 K": 0.00067, "900 K": 0.032}, "undoped_carriers_of_each_sign_per_cm3": {"600 K": 9000000000000000.0, "900 K": 5e+17}, "fermi_level_below_the_valence_band_top_eV": {"300 K": [-0.07, -0.01, 0.1, 0.35], "600 K": [-0.2, -0.08, 0.07, 0.34], "900 K": [-0.34, -0.18, 0.02, 0.31]}, "conductivity_mass_in_electron_masses": {"300 K": [0.45, 0.45, 0.49, 0.68], "600 K": [0.5, 0.5, 0.53, 0.71], "900 K": [0.56, 0.56, 0.59, 0.77]}, "seebeck_mass_in_electron_masses": {"300 K": [0.71, 0.71, 0.76, 1.3], "600 K": [0.78, 0.79, 0.84, 1.2], "900 K": [0.88, 0.89, 0.93, 1.1]}, "highest_power_factor_over_relaxation_time_1e10_W_per_m_K2_s": {"300 K": 6.3, "600 K": 20, "900 K": 36}, "doping_at_that_power_factor_per_cm3": {"300 K": 1e+21, "600 K": 7e+20, "900 K": 5e+20}, "seebeck_coefficient_at_that_power_factor_microvolt_per_K": {"300 K": 39, "600 K": 84, "900 K": 127}, "with_a_coefficient_of_at_least_100_microvolt_per_K": {"highest_power_factor_over_relaxation_time_1e10_W_per_m_K2_s": {"300 K": null, "600 K": 20}, "doping_at_that_power_factor_per_cm3": {"300 K": null, "600 K": 4e+20}, "seebeck_coefficient_at_that_power_factor_microvolt_per_K": {"300 K": null, "600 K": 101}}, "gap_of_these_bands_eV": 0.99}, "structure": {"cell": {"a": 5.846}, "sites": [["Cu", "3c", 0, 0.5, 0.5], ["V", "1b", 0.5, 0.5, 0.5], ["Te", "4e", 0.2467, 0.2467, 0.2467]], "relaxed_in": "r²SCAN+rVV10", "starting_structure": "a calculated one from the Materials Project"}, "ground_state": {"method": "r²SCAN+rVV10", "program": "dft", "energy_above_hull_meV_per_atom": 0, "magnetic_order": "none"}, "notes_on_the_results": {"notes": ["HSE06's levels were calculated at every k-point. A rough fit to them, from r²SCAN's bands, served only to choose the first of those k-points.", "The bands have a gap of 0.99 eV, against a gap of 0.65 eV in r²SCAN with spin–orbit coupling. HSE06 was made self-consistent on a thin k-mesh, which can widen a narrow gap by about 0.05 eV.", "Within 0.3 eV of their top, the valence bands have maxima at R (one valley, shared by 2 bands). Valleys with a barrier of under 15 meV between them count as one. Where two bands cross, the interpolation can make the crossing look like a valley.", "The sums count the calculated bands' states within 1.2 eV of the band edges, with BoltzTraP2's limit on the Fermi function's argument (fd._FD_XMAX) set to 60. For the second set, our script finds the mean squared velocity at each energy in bins of 0.005 meV, on up to eight randomly shifted k-meshes.", "BoltzTraP2 interpolated the bands from 78 k-points that symmetry leaves distinct, and misses further points near the edges by about 2 meV. As a check, the sums were repeated with those further points in the interpolation, with other random shifts. That changes the given tables of Seebeck coefficients and conductivities by 9% or less, with a coefficient's size taken as at least 86 μV/K and at most 500. Any that it changes by over 10%, or doesn't give, is null, as is an axis's coefficient wherever its conductivity is. So is any mass or power factor that rests on one, or itself changes by over 10%, or whose best doping isn't settled.", "The undoped crystal's own electrons and holes change the coefficient by 10 μV/K or more up to 10¹⁸ per cm³ at 900 K, and the second set's often at heavier doping and lower temperature too. Those values hang on the gap, and on giving electrons and holes the same relaxation time.", "The undoped values hang on the gap, and the coefficient above all on the assumption that electrons and holes have the same relaxation time. At 600 K they hold only for a perfect crystal, since a real one's defects can outnumber so few carriers. At 300 K so few carriers cross the gap that they aren't given.", "The highest power factor is sought among the dopings of 10¹⁷ to 10²¹ per cm³ that give the coefficient the carriers' own sign, and leave the Fermi level within 0.5 eV of the gap. At 300 K it is still rising at one of those limits. At 300 and 600 K its coefficient is under 100 μV/K in size, so the carriers' own conduction of heat would leave a poor thermoelectric."]}, "run_times": {"this_property": ["r²SCAN single point, 2 runs (8 atoms): 5 s (54 k-points) and 9 s (256 k-points) on 4 vCPUs (Intel Xeon).", "r²SCAN single point with band energies (8 atoms, 108 k-points, bands at 51 k-points): 8 s on 16 vCPUs (Intel Xeon).", "r²SCAN single point with band energies (8 atoms, 108 k-points, bands at 44 k-points): 7 s on 4 vCPUs (AMD EPYC 9R45).", "r²SCAN+SOC single point with band energies, 4 runs (8 atoms, 5×5×5 k-mesh): from 13 s (bands at 14 k-points) to 46 s (bands at 93 k-points) on 16 vCPUs (AMD EPYC), summing to 94 s.", "r²SCAN+SOC single point with band energies, 2 runs (8 atoms, 5×5×5 k-mesh): 27 s (bands at 4 k-points) and 30 s (bands at 11 k-points) on 4 vCPUs (AMD EPYC).", "Gaussian-process model of a hybrid's correction to the bands, 5 runs: 1 to 2 s each on 4 vCPUs (Intel Xeon), summing to 9 s.", "HSE06+SOC single point with band energies, 6 runs (8 atoms, 3×3×3 k-mesh, light settings): from 4.2 min (bands at 12 k-points) to 37 min (bands at 75 k-points) on 16 vCPUs, summing to 86 min.", "BoltzTraP2, band interpolation and Boltzmann transport, 2 runs (8 atoms, 16 bands): 20 s (110 irreducible k-points) and 22 s (78 irreducible k-points) on 4 vCPUs (AMD EPYC).", "BoltzTraP2, band interpolation and search for valleys (8 atoms, 16 bands, 78 irreducible k-points): 3 s on 4 vCPUs (AMD EPYC).", "Together these used 23 vCPU-hours."]}}